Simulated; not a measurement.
{"formula": "Mg2In5Bi", "space_group": "Pbam", "property": "plasma frequency and Fermi velocity", "method": {"name": "r²SCAN", "program": "The DFT code and BoltzTraP2 26.3.1", "known_error": "In our tests on 28 metals, its plasma frequencies missed the measured ones by 13% in the median and were mostly too high, most of all in the magnets Fe and FeSn, at 1.7 and 2.6 times the measured."}, "notes": ["The sums over the Fermi surface are at 300 K, without spin–orbit coupling. The plasma frequency is Drude's, unscreened. All electrons are taken to have one mean free path λ, which isn't calculated. Correlations that make electrons heavier are left out."], "caution": "Some of these results are doubtful; see the notes after them.", "values": {"plasma_frequency_eV": 6.09, "rms_fermi_velocity_1e5_m_per_s": 9.4, "resistivity_times_mean_free_path_1e-16_ohm_m2": 13.5, "lowest_plasma_frequency_eV": 5.71, "highest_plasma_frequency_eV": 6.38, "resistivity_times_mean_free_path_along_best_axis_1e-16_ohm_m2": 12.5, "resistivity_times_mean_free_path_along_worst_axis_1e-16_ohm_m2": 15.1}, "structure": {"cell": {"a": 6.785, "b": 13.246, "c": 4.525}, "sites": [["Mg", "4g", 0.2288, 0.3773, 0], ["In", "2b", 0, 0, 0.5], ["In", "4g", 0.2125, 0.1336, 0], ["In", "4h", 0.0415, 0.7515, 0.5], ["Bi", "2d", 0, 0.5, 0.5]], "relaxed_in": "r²SCAN", "starting_structure": "a calculated one from the Alexandria database"}, "ground_state": {"method": "r²SCAN", "program": "dft", "energy_above_hull_meV_per_atom": 86, "magnetic_order": "none"}, "notes_on_the_results": {"notes": ["The plasma frequency is 6.38 eV along a, 6.16 along c and 5.71 along b, with a root mean square of 6.09. On their own k-mesh, these sums have 0.41 states per eV and atom at the Fermi level.", "The resistivity times λ is 12.5 × 10⁻¹⁶ Ω m² along a, 13.2 along c and 15.1 along b, with a harmonic mean of 13.5.", "A check of the slopes at some points suggests that the interpolation makes the plasma frequency about 5% too low."]}, "run_times": {"this_property": ["r²SCAN single point with band energies, 22 runs (16 atoms, 150 k-points): from 18 s (bands at 107 k-points) to 3.9 min (bands at 1,438 k-points) on 16 vCPUs, summing to 32 min.", "BoltzTraP2, band interpolation and Boltzmann transport, 5 runs (16 atoms, 10 bands): from 7 s (42 irreducible k-points) to 24 s (1,600 irreducible k-points) on 4 vCPUs (AMD EPYC), summing to 61 s.", "BoltzTraP2, band interpolation and Boltzmann transport, 2 runs (16 atoms, 10 bands): 85 s (4,312 irreducible k-points) and 9.0 min (11,890 irreducible k-points) on 32 vCPUs (AMD EPYC).", "Together these used 14 vCPU-hours."]}}